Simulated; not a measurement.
{"formula": "Rb3IrO4", "space_group": "I4/mmm", "property": "relaxed structure and formation energy", "method": {"name": "r²SCAN", "program": "The DFT code, and the DFT code for spin–orbit coupling, in r²SCAN's locally collinear form", "known_error": "On oxides and halides in our tests, it missed measured formation enthalpies by 0.07 eV per atom and volumes by 1% on average. Its competing phases and elements may have used any of our builds. Put on one zero, their energies agreed within 0.13 meV per atom in nine of ten, but about one magnetic run in fifty ended in another state."}, "notes": ["A learned potential took the relaxation's first steps, and DFT finished it. No distortion of lower symmetry was looked for, except any that an order of spins or orbitals brings, so the crystal may be unstable against one.", "The values with spin–orbit coupling rest on a further run, with no atom moved and the spins started along c. All the others leave it out.", "The hull is built from a list of measured and predicted phases of these elements, in the same method. Most of those were relaxed by a learned potential and then loosely by DFT, which in a few left the potential's cell as it was.", "In our tests the cohesive energies of 22 transition metals missed by 0.4 eV per atom on average, and a compound carries its elements' errors in proportion.", "A label such as Rb1 counts that element's sites, in the structure's order.", "The formation energy is relative to bcc Rb, fcc Ir and O₂ molecules.", "Our list of phases has no other structure of this formula, so none was compared.", "Its gap is called direct or indirect in the zone of the magnetic cell, which is twice as large as the crystal's primitive cell and folds its bands.", "The magnetic orders were compared without spin–orbit coupling, which is strong on Ir, and can change which is lowest.", "r²SCAN can choose the wrong magnetic order, or give one to a crystal that really has none."], "caution": "Some of these results are doubtful; see the notes after them.", "structure": {"cell": {"a": 6.542, "c": 7.416}, "sites": [["Rb", "2a", 0, 0, 0], ["Rb", "4d", 0, 0.5, 0.25], ["Ir", "2b", 0, 0, 0.5], ["O", "8h", 0.2999, 0.2999, 0]], "relaxed_in": "r²SCAN", "before_relaxation": {"source": "a calculated one, made by putting other elements into a structure from the Materials Project or the Crystallography Open Database and relaxing it with the learned potential PET-OMat", "space_group": "I4/mmm", "cell": {"a": 6.625, "c": 7.69}, "sites": [["Rb", "2a", 0, 0, 0], ["Rb", "4d", 0, 0.5, 0.25], ["Ir", "2b", 0, 0, 0.5], ["O", "8h", 0.2997, 0.2997, 0]]}}, "values": {"formation_energy_eV_per_atom": -1.363, "energy_above_hull_meV_per_atom": 0, "cohesive_energy_eV_per_atom": 3.95, "band_gap_eV": 0.53, "gap_is_direct": false, "least_direct_gap_eV": 0.56, "density_g_per_cm3": 5.36, "volume_Å3_per_atom": 19.84, "magnetic_order": "antiferromagnetic", "kind_of_order_is_decided_in_this_method": false, "net_moment_μB_per_formula_unit": 0.0, "formation_energy_with_spin_orbit_eV_per_atom": -1.368, "band_gap_with_spin_orbit_eV": 0.49, "dimensions_of_bonding": 3, "is_polar": false, "nearest_neighbours_Å": {"Ir–O": 1.85, "Rb–O": 2.77}, "neighbours": {"Rb1": "4 O at 2.77 Å [RbO₄ square]", "Rb2": "8 O at 3.00 Å [distorted RbO₈ cube]", "Ir": "4 O at 1.85 Å [IrO₄ square]", "O": "1 Ir at 1.85 Å and 5 Rb (1 at 2.77 and 4 at 3.00 Å)"}, "shortest_distances_of_other_pairs_Å": {"Rb–Rb": 3.71, "Rb–Ir": 3.71}, "lowest_mixture_of_other_formulas": [{"formula": "Rb4IrO4", "space_group": "C2/m", "share_of_atoms": 0.482, "formation_energy_eV_per_atom": -1.343, "structure_is_by_analogy": true}, {"formula": "Rb3IrO5", "space_group": "P3_121", "share_of_atoms": 0.321, "formation_energy_eV_per_atom": -1.299, "structure_is_by_analogy": true}, {"formula": "Rb3Ir2O6", "space_group": "R-3", "share_of_atoms": 0.196, "formation_energy_eV_per_atom": -1.258, "structure_is_by_analogy": true}], "energy_above_that_mixture_meV_per_atom": -51}, "notes_on_the_results": {"notes": ["The lowest orders that were compared lie within 1 meV per magnetic atom of each other, so in this method the crystal would order only below about 10 K, if at all, unless other pairs of spins couple more strongly.", "The relaxed crystal is itself among the listed phases, one from Alexandria.", "The magnetic order is undecided, since the lowest states are too close to rank with confidence.", "The gap depends on the order: in r²SCAN and on the same k-points, another state, with a net moment of 2.0 μB per formula unit, has a gap that is 0.18 eV narrower.", "Without a U, the gap in r²SCAN of a compound with moments on an open d shell can be several times too narrow.", "The two runs' gaps are 0.51 eV with the coupling and 0.55 eV without it, and the gap that is given adds that change to the ground state's own.", "With spin–orbit coupling, Ir's spin density can point many ways within each atom, and r²SCAN has no unique form for that. The run with it takes the locally collinear form, which follows the spin's direction at each point. The gap and Ir's spin can depend strongly on that choice, and on the code. The projected form, which is the DFT code's default and takes only the spin along one axis, tends to give narrower gaps, and the multicollinear form wider ones. None is known to be the most accurate. We haven't tested this form's energies or densities of states against another code."]}, "run_times": {"relaxation_and_ground_state": ["r²SCAN single point, 10 runs: from 5 s (8 atoms, 72 k-points, light settings) to 18 s (32 atoms, 18 k-points, spin-polarised, light settings) on 4 vCPUs, summing to 96 s.", "r²SCAN single point, 3 runs (spin-polarised): from 7 s (16 atoms, 64 k-points, light settings) to 10 s (32 atoms, 3×3×3 k-mesh, light settings) on 16 vCPUs (AMD EPYC), summing to 26 s.", "r²SCAN relaxation (8 atoms, 5×5×5 k-mesh, spin-polarised, 5 steps): 13 s on 4 vCPUs (AMD EPYC).", "r²SCAN single point with band energies, 2 runs (16 atoms, 128 k-points, spin-polarised): 19 s (bands at 35 k-points) and 25 s (bands at 133 k-points) on 16 vCPUs (AMD EPYC).", "r²SCAN single point with band energies (16 atoms, 48 k-points, bands at 11 k-points, spin-polarised): 8 s on 16 vCPUs (Intel Xeon).", "r²SCAN+SOC single point with band energies (16 atoms, 48 k-points, bands at 11 k-points, with a search for the band edges over many further k-points): 1.7 min on 16 vCPUs (Intel Xeon).", "Together these used 56 vCPU-minutes."]}}